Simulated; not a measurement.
{"formula": "YNi", "space_group": "Pnma", "property": "relaxed structure and ground state", "method": {"name": "LDA", "program": "dft", "in_general": "The crystal is relaxed with density functional theory in a plane-wave PAW code, using LDA, the local density approximation, with spin. DFT starts from a learned potential's guess (PET-MAD or PET-OMat) where that lies near the starting structure, and from the starting structure too where the guess goes far. A few collinear magnetic orders are tried wherever a moment survives, and the relaxation keeps the starting symmetry unless such an order lowers it. All this is at 0 K, for perfectly ordered crystals, without zero-point energy, spin–orbit coupling, a Hubbard U or long-range dispersion forces.", "caveats": ["Its PAW files were made for PBE, and in tests two programs' LDA formation energies typically differed by 0.01 eV per atom, and by 0.02 in oxides."]}, "values": {"volume_Å3_per_atom": 18.61, "density_g_per_cm3": 6.58, "formation_energy_eV_per_atom": -0.445, "band_gap_eV": 0.0, "magnetic_order": "none"}, "structure": {"cell": {"a": 6.906, "b": 4.08, "c": 5.284}, "sites": [["Y", "4c", 0.1803, 0.25, 0.1319], ["Ni", "4c", 0.0364, 0.25, 0.6236]], "relaxed_in": "LDA", "starting_structure": "a measured one from the Crystallography Open Database", "before_relaxation": {"space_group": "Pnma", "cell": {"a": 7.156, "b": 4.124, "c": 5.515}, "sites": [["Y", "4c", 0.1798, 0.25, 0.1325], ["Ni", "4c", 0.0357, 0.25, 0.6233]]}}, "measured": ["Measured at an unlisted temperature: a = 7.156 Å, b = 4.124 Å and c = 5.515 Å (Klepp and Parthé, Acta Crystallographica B 36, 3093, 1980; COD 2106095). The relaxed volume is 8.5% smaller. In the measured cell, the relaxed fractional coordinates put every atom within 0.01 Å of its measured place."], "notes_on_the_results": {"notes": ["Relaxed YNi: space group Pnma, 8 atoms in the primitive cell, 18.61 Å³ per atom, 6.58 g/cm³", "Neighbours: Y has 7 Ni at 2.78 to 2.86 Å and 8 Y (4 at 3.47, 2 at 3.51 and 2 at 3.67 Å). Ni has 2 Ni at 2.47 Å (111° apart) and 7 Y at 2.78 to 2.86 Å.", "Formation energy: −0.445 eV per atom, from hcp Y (space group P6_3/mmc) and ferromagnetic fcc Ni (space group Fm-3m).", "Magnetism: no moments. No lower state came from starting with parallel or opposed spins.", "Band gap (LDA): none, so it is a metal. The density of states at the Fermi level, averaged over about 0.1 eV, is 0.76 per eV per atom."]}, "run_times": {"this_calculation": ["LDA single point, 10 runs (8 atoms): from 8 s (224 k-points, light settings) to 20 s (224 k-points, spin-polarised, light settings) on 4 vCPUs (Intel Xeon), summing to 2.2 min.", "LDA single point, 2 runs (16 atoms, 128 k-points, spin-polarised, light settings): 12 to 23 s each on 16 vCPUs.", "LDA relaxation (8 atoms, 240 k-points, 7 steps): 19 s on 4 vCPUs (Intel Xeon).", "LDA single point with band energies (8 atoms, 280 k-points, bands at 256 k-points): 14 s on 4 vCPUs (Intel Xeon).", "Together these used 20 vCPU-minutes."]}}